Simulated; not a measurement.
{"formula": "Ba2GaAsO", "space_group": "P2_1/m", "property": "relaxed structure and formation energy", "method": {"name": "r²SCAN+rVV10", "program": "dft", "known_error": "On compounds with a large volume per atom in our tests, it missed measured formation enthalpies by 0.06 eV per atom and volumes by 1.7% on average. Its competing phases and elements may have used one too. Put on one zero, their energies agreed within 0.13 meV per atom in nine of ten, but about one magnetic run in fifty ended in another state."}, "notes": ["A learned potential took the relaxation's first steps, and DFT finished it. No distortion of lower symmetry was looked for, except any that an order of spins or orbitals brings, so the crystal may be unstable against one.", "The hull is built from a list of measured and predicted phases of these elements, in the same method. Most of those were relaxed by a learned potential and then loosely by DFT, which in a few left the potential's cell as it was.", "A label such as Ba1 counts that element's sites, in the structure's order.", "The formation energy is relative to bcc Ba, α-Ga, grey As and O₂ molecules.", "Our list of phases has no other structure of this formula, so none was compared."], "caution": "Some of these results are doubtful; see the notes after them.", "values": {"formation_energy_eV_per_atom": -1.679, "energy_above_hull_meV_per_atom": 67, "cohesive_energy_eV_per_atom": 4.36, "band_gap_eV": 0.16, "gap_is_direct": false, "least_direct_gap_eV": 0.32, "density_g_per_cm3": 5.38, "volume_Å3_per_atom": 26.86, "magnetic_order": "none", "dimensions_of_bonding": 3, "is_polar": false, "nearest_neighbours_Å": {"Ga–O": 1.9, "Ba–O": 2.57, "Ga–As": 2.76}, "neighbours": {"Ba1": "1 O at 2.60 Å, 4 Ga (2 at 3.35 and 2 at 3.45 Å) and 3 As (2 at 3.37 and 1 at 3.64 Å)", "Ba2": "3 O (2 at 2.57 and 1 at 3.35 Å, the nearest two 119° apart), 4 As (2 at 3.47, 1 at 3.52 and 1 at 3.63 Å) and 1 Ga at 3.63 Å", "Ga": "1 O at 1.90 Å and 2 As at 2.76 Å [GaOAs₂ trigonal pyramid]", "As": "2 Ga at 2.76 Å (107° apart) and 7 Ba at 3.37 to 3.64 Å", "O": "1 Ga at 1.90 Å and 4 Ba (2 at 2.57, 1 at 2.60 and 1 at 3.35 Å)"}, "shortest_distances_of_other_pairs_Å": {"Ba–Ba": 3.77}, "lowest_mixture_of_other_formulas": [{"formula": "Ba3GaAs3", "space_group": "Pnma", "share_of_atoms": 0.4, "formation_energy_eV_per_atom": -1.243, "structure_is_from": "the Materials Project"}, {"formula": "BaO", "space_group": "Fm-3m", "share_of_atoms": 0.343, "formation_energy_eV_per_atom": -2.831, "structure_is_from": "the Materials Project"}, {"formula": "BaGa4", "space_group": "I4/mmm", "share_of_atoms": 0.143, "formation_energy_eV_per_atom": -0.527, "structure_is_from": "the Materials Project"}, {"formula": "BaGaAsO", "space_group": "P6_3mc", "share_of_atoms": 0.114, "formation_energy_eV_per_atom": -1.783, "structure_is_by_analogy": true}], "energy_above_that_mixture_meV_per_atom": 67}, "structure": {"cell": {"a": 6.519, "b": 4.44, "c": 9.445, "beta": 100.71}, "sites": [["Ba", "2e", 0.1923, 0.25, 0.401], ["Ba", "2e", 0.6995, 0.25, 0.9379], ["Ga", "2e", 0.6692, 0.25, 0.3177], ["As", "2e", 0.1481, 0.25, 0.7795], ["O", "2e", 0.4045, 0.25, 0.1934]], "relaxed_in": "r²SCAN+rVV10", "before_relaxation": {"source": "a calculated one from the Alexandria database", "space_group": "P2_1/m", "cell": {"a": 6.763, "b": 4.471, "c": 9.966, "beta": 106.87}, "sites": [["Ba", "2e", 0.172, 0.25, 0.4005], ["Ba", "2e", 0.7094, 0.25, 0.9285], ["Ga", "2e", 0.6511, 0.25, 0.3204], ["As", "2e", 0.1852, 0.25, 0.7841], ["O", "2e", 0.3629, 0.25, 0.2135]]}}, "notes_on_the_results": {"notes": ["With a gap as narrow as this crystal's, r²SCAN+rVV10 can put the wrong valley lowest, as it does in Ge.", "Through its 3 As and 1 O, Ba1 shares edges with 5 Ba and 1 Ga, and corners with 11 Ba (Ba–As/O–Ba 82 to 177°) and 5 Ga. Through its 4 As and 3 O, Ba2 shares faces with 2 Ba and 1 Ga, edges with 7 Ba and 2 Ga, and corners with 11 Ba and 4 Ga. Through its 2 As and 1 O, Ga shares a face with 1 Ba, edges with 3 Ba, and corners with 9 Ba and 2 Ga (Ga–As–Ga 107°).", "No moments survive from a start with parallel spins.", "The band gap is indirect, from a point near k = (0.48, 0.13, 0.06) to the zone-boundary point k = (0.5, 0, −0.5). The least direct gap lies at the zone-boundary point k = (0.5, 0, −0.5). Here k is in the reciprocal axes of the conventional cell.", "In r²SCAN+rVV10, a gap as narrow as this crystal's is often half the real one, or less."]}, "run_times": {"relaxation_and_ground_state": ["The learned potential PET-MAD, first guess at the structure, which DFT may not use (10 atoms): 15 s on 4 vCPUs (AMD EPYC).", "r²SCAN+rVV10 single point, 3 runs (10 atoms): from 9 s (48 k-points, light settings) to 16 s (48 k-points, spin-polarised, light settings) on 4 vCPUs (AMD EPYC), summing to 40 s.", "r²SCAN+rVV10 single point (10 atoms, 144 k-points): 7 s on 16 vCPUs (AMD EPYC).", "r²SCAN+rVV10 relaxation (10 atoms, 72 k-points, 13 steps): 26 s on 16 vCPUs (AMD EPYC).", "r²SCAN+rVV10 single point with band energies, 2 runs (10 atoms, 80 k-points): 11 s (bands at 39 k-points) and 18 s (bands at 163 k-points) on 16 vCPUs (AMD EPYC).", "r²SCAN+rVV10 single point with band energies (10 atoms, 80 k-points, bands at 15 k-points): 14 s on 4 vCPUs (AMD EPYC).", "Together these used 21 vCPU-minutes."]}}